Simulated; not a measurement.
{"formula": "LiCrS2", "space_group": "P-3m1", "property": "phonon spectrum", "method": {"name": "harmonic phonons by finite displacements in r²SCAN", "program": "The DFT code for the forces and phonopy 4.13 for the interpolation, with our own scripts for the force constants and sums", "known_error": "In our tests of r²SCAN on magnetic insulators, mostly with a U, the highest optical frequency at Γ, without any longitudinal shift, was typically 1% from the measured one and at worst 35% (17 crystals), and the entropy, which lacks the spins' part, up to 22% too low (4)."}, "notes": ["The force constants are from frozen waves at 8 distinct wavevectors, on a superlattice that is at least 6 Å across.", "In its magnetic state the force constants repeat in a cell 2 times the primitive one, in which modes are counted.", "The LO–TO splitting is from Born charges and ε∞ found by perturbation theory with PBEsol+U, on the crystal as relaxed in PBEsol+U, with a U of 2.8 eV on Cr, so the longitudinal modes and the highest frequency are less sure than the rest.", "The modes are counted in a larger cell than the crystal's primitive one, and each wave holds several of the crystal's own. So Γ, the zone's boundary and a wave that doubles the cell are here the larger cell's, and no frequency counts as the crystal's value at one of those.", "On a superlattice under 10 Å across the displacements may be off by 5% or more, since it has few of the long waves on which they rest.", "The sums over the modes are given whether or not the crystal survives to each temperature, and leave out anharmonicity, thermal expansion and the spins' part.", "An instability between the calculated wavevectors could be missed, as could a weak one to a uniform strain.", "The Debye temperature is that of a Debye spectrum with the same mean frequency, and can lie far from the usual one, which rests on the sound waves.", "The dispersion's lines are in the reciprocal axes of the conventional cell, and run from Γ up to the wave that doubles the cell in which modes are counted, so each point also has the modes that are folded onto it. A point with * is interpolated, which is least sure for the lowest branches, and can make a real mode imaginary. At ζ = 0 the longitudinal modes have their shift for that direction. On a superlattice under 10 Å across, a low mode with * can be off by half or more, as one was in our test of HfVGe. The moments make some equivalent directions unlike. Each line is only one of those, and its indices don't say which.", "Wavevectors q are in the reciprocal axes of the conventional cell.", "The remaining notes are on the crystal's structure and ground state.", "r²SCAN can choose the wrong magnetic order, or give one to a crystal that really has none."], "caution": "The crystal's structure or ground state is in some doubt; see the notes after the results.", "structure": {"cell": {"a": 3.479, "c": 6.01}, "sites": [["Li", "1a", 0, 0, 0], ["Cr", "1b", 0, 0, 0.5], ["S", "2d", "1/3", "2/3", 0.2762]], "relaxed_in": "r²SCAN", "starting_structure": "a measured one from the Crystallography Open Database"}, "values": {"has_imaginary_modes": false, "highest_frequency_cm-1": 437, "dispersion_in_the_larger_cell_cm-1": {"(ζ, 0, 0)": {"ζ = 0": [0, 0, 0, 153, 165, 191, 199, 211, 211, 252, 254, 258, 259, 268, 275, 298, 299, 313, 319, 320, 322, 360, 369, 383], "ζ = 1/8*": [51, 59, 96, 164, 172, 195, 203, 209, 215, 248, 255, 262, 265, 267, 276, 297, 301, 305, 313, 319, 328, 355, 365, 376], "ζ = 1/4*": [103, 111, 164, 175, 196, 200, 204, 219, 226, 245, 251, 259, 264, 276, 279, 294, 295, 301, 316, 317, 335, 342, 343, 373], "ζ = 3/8*": [143, 151, 166, 173, 208, 211, 216, 220, 245, 250, 256, 258, 268, 273, 275, 283, 295, 304, 311, 312, 326, 333, 358, 370], "ζ = 1/2": [156, 156, 170, 170, 213, 213, 219, 219, 252, 252, 253, 253, 271, 271, 277, 277, 306, 306, 313, 313, 322, 322, 367, 367]}, "(ζ, ζ, 0)": {"ζ = 0": [0, 0, 0, 153, 165, 188, 202, 211, 211, 252, 254, 258, 259, 268, 275, 299, 299, 313, 316, 320, 322, 360, 371, 384], "ζ = 1/6*": [115, 117, 137, 138, 169, 185, 206, 207, 232, 232, 253, 258, 267, 270, 280, 291, 298, 301, 316, 317, 347, 349, 361, 368], "ζ = 1/4*": [103, 111, 164, 175, 196, 200, 204, 219, 226, 245, 251, 259, 264, 276, 279, 294, 295, 301, 316, 317, 335, 342, 343, 373], "ζ = 1/3*": [111, 131, 179, 190, 205, 206, 215, 233, 248, 251, 253, 261, 266, 269, 276, 289, 296, 307, 311, 312, 319, 336, 343, 363], "ζ = 1/2": [156, 156, 170, 170, 213, 213, 219, 219, 252, 252, 253, 253, 271, 271, 277, 277, 306, 306, 313, 313, 322, 322, 367, 367]}, "(0, 0, ζ)": {"ζ = 0": [0, 0, 0, 153, 165, 187, 194, 211, 211, 252, 255, 258, 259, 268, 275, 299, 313, 314, 320, 320, 322, 360, 373, 423], "ζ = 1/8*": [22, 22, 41, 154, 165, 185, 191, 209, 212, 251, 254, 260, 261, 273, 276, 298, 312, 314, 316, 320, 322, 357, 374, 426], "ζ = 1/4*": [41, 41, 77, 156, 166, 180, 185, 203, 216, 248, 258, 263, 265, 277, 283, 296, 303, 314, 315, 320, 324, 349, 378, 431], "ζ = 3/8*": [55, 55, 103, 159, 165, 174, 178, 198, 221, 245, 263, 266, 268, 279, 292, 293, 296, 313, 316, 320, 323, 339, 381, 435], "ζ = 1/2": [60, 60, 113, 160, 164, 172, 176, 196, 223, 245, 265, 267, 270, 280, 287, 292, 304, 313, 317, 320, 320, 334, 382, 437]}}, "density_of_states": {"bin_width_cm-1": 25, "percent_of_modes": [0, 0, 1, 2, 3, 4, 7, 8, 9, 5, 17, 13, 17, 8, 5, 1, 0, 0]}, "mean_frequency_cm-1": 254, "mean_frequency_by_element_cm-1": {"Li": 257, "Cr": 235, "S": 262}, "debye_temperature_of_the_mean_frequency_K": 487, "widest_gap_cm-1": 0, "zero_point_energy_meV_per_atom": 47.2, "vibrational_free_energy_meV_per_atom": {"50 K": 47, "100 K": 46, "200 K": 36, "298 K": 17, "600 K": -83, "1000 K": -273}, "vibrational_entropy_J_per_K_mol_atoms": {"50 K": 0.8, "100 K": 4.5, "200 K": 14.6, "298 K": 22.8, "600 K": 39.1, "1000 K": 51.5}, "isochoric_heat_capacity_J_per_K_mol_atoms": {"50 K": 2.2, "100 K": 9.7, "200 K": 18.8, "298 K": 21.9, "600 K": 24.1, "1000 K": 24.6}, "isochoric_specific_heat_at_298_K_J_per_g_K": 0.711, "mean_on_site_force_constant_N_per_m": {"Li": 28, "Cr": 192, "S": 138}, "rms_displacement_along_one_axis_at_298_K_Å": {"Li": 0.144, "Cr": 0.072, "S": 0.077}, "rms_displacement_along_one_axis_at_0_K_Å": {"Li": 0.1, "Cr": 0.041, "S": 0.048}, "rms_displacement_by_axis_at_298_K_Å": {"Li": {"c": 0.123, "perpendicular to c": 0.153}, "Cr": {"c": 0.075, "perpendicular to c": 0.071}, "S": {"c": 0.08, "perpendicular to c": 0.075}}}, "ground_state": {"method": "r²SCAN", "program": "dft", "energy_above_hull_meV_per_atom": 0, "magnetic_order": "antiferromagnetic"}, "notes_on_the_results": {"notes": ["At Γ the optical modes are at 153, 165, 187, 194, 211, 211, 252, 254, 258, 259, 268, 275, 298, 299, 313, 314, 320, 321, 322, 360 and 383 cm⁻¹. That is without the field of a longitudinal wave, with which the highest is 423 cm⁻¹.", "On the zone's boundary, where a wave doubles the cell, the lowest mode at each point is 60 cm⁻¹ at q = (0, 0, 1/2), 98 cm⁻¹ at q = (1/4, 0, 0), 111 cm⁻¹ at q = (1/4, 0, 1/2), 155 cm⁻¹ at q = (1/4, 1/4, 0), 156 cm⁻¹ at q = (1/2, 0, 0), 158 cm⁻¹ at q = (1/4, 1/4, 1/2) and 162 cm⁻¹ at q = (0, 1/2, 1/2). The softest has 51% of its kinetic energy on Cr and 49% on S, and moves the atoms mostly perpendicular to c. Cr moves furthest.", "The spectrum has no gap wider than 6 cm⁻¹.", "The forces are those of its calculated antiferromagnetic order at 0 K.", "The remaining notes are on the crystal's structure and ground state.", "In its magnetic order, a distortion strains the crystal by up to 0.5% and shifts atoms by up to 0.03 Å, which is averaged out in the structure that is given.", "Without a U, the gap in r²SCAN of a compound with moments on an open d shell can be several times too narrow."]}, "run_times": {"this_property": ["r²SCAN single point, 68 runs (spin-polarised): from 10 s (16 atoms, 96 k-points) to 27 s (32 atoms, 48 k-points) on 16 vCPUs (AMD EPYC), summing to 22 min.", "PBEsol+U single point (16 atoms, 48 k-points, spin-polarised): 12 s on 4 vCPUs (AMD EPYC).", "PBEsol+U single point (16 atoms, 180 k-points, spin-polarised): 11 s on 16 vCPUs (AMD EPYC).", "PBEsol+U relaxation (16 atoms, 48 k-points, spin-polarised, 6 steps): 11 s on 16 vCPUs (AMD EPYC).", "PBEsol+U single point with band energies, 3 runs (16 atoms, 180 k-points, spin-polarised): from 11 s (bands at 9 k-points) to 16 s (bands at 99 k-points) on 16 vCPUs (AMD EPYC), summing to 41 s.", "PBEsol+U DFPT permittivity and Born charges with their ground state (16 atoms, 72 k-points, 320-point k-mesh for the field's response in a reduced basis, 384-point k-mesh for the sum of the electric susceptibility, spin-polarised): 6.4 min on 16 vCPUs (AMD EPYC).", "phonopy, phonon spectrum and thermal properties from given force constants (8 atoms): 2 s on 4 vCPUs (Intel Xeon).", "phonopy, phonon density of states from given force constants (8 atoms): 2 s on 4 vCPUs (AMD EPYC).", "phonopy, phonon dispersion from given force constants (8 atoms): 1 s on 4 vCPUs (Intel Xeon).", "Together these used 8.0 vCPU-hours."]}}